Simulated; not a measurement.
{"formula": "La", "space_group": "P6_3/mmc", "property": "relaxed structure and ground state", "method": {"name": "r²SCAN+D4", "program": "dft", "in_general": "The crystal is relaxed with density functional theory in a plane-wave PAW code, using r²SCAN+D4, with spin. That is r²SCAN, a meta-GGA functional, with the D4 correction for dispersion forces. DFT starts from a learned potential's guess (PET-MAD or PET-OMat) where that lies near the starting structure, and from the starting structure too where the guess goes far. A few collinear magnetic orders are tried wherever a moment survives, and the relaxation keeps the starting symmetry unless such an order lowers it. All this is at 0 K, for perfectly ordered crystals, without zero-point energy, spin–orbit coupling or a Hubbard U. D4 adds an attraction between pairs of atoms, whose strength goes by their elements, their numbers of neighbours and their estimated charges, and a term for triples. For many elements the pairs' strength can change abruptly with the number of neighbours, which put steps of up to 40 meV per atom in the energies of their measured crystals as we scaled the cells. Such steps turned up with Be, Na, Mg, K, Ca, Cr, Mn, Fe, Co, Ni, Rb, Sr, Tc, Ru, Pd, In, Sn, Cs, Ba, Eu, Re, Os, Tl and Pb, though seldom with some of them. Smaller ones, of up to about 7 meV per atom, also turned up with some of the other elements, most often Mo and W."}, "notes": ["Formation energy: 0.000 eV per atom, from double hcp La (space group P6_3/mmc)."], "structure": {"cell": {"a": 3.762, "c": 11.971}, "sites": [["La", "2a", 0, 0, 0], ["La", "2c", "1/3", "2/3", 0.25]], "relaxed_in": "r²SCAN+D4", "starting_structure": "a measured one from the Crystallography Open Database", "before_relaxation": {"space_group": "P6_3/mmc", "cell": {"a": 3.77, "c": 12.159}, "sites": [["La", "2a", 0, 0, 0], ["La", "2c", "1/3", "2/3", 0.25]]}}, "values": {"volume_Å3_per_atom": 36.69, "density_g_per_cm3": 6.29, "formation_energy_eV_per_atom": 0.0, "band_gap_eV": 0.0, "magnetic_order": "none"}, "measured": ["Measured at an unlisted temperature: a = 3.770 Å and c = 12.159 Å (Wyckoff, Crystal Structures, volume 1, 1963; COD 9008525). The relaxed volume is 2.0% smaller."], "notes_on_the_results": {"notes": ["Relaxed La: space group P6_3/mmc, 4 atoms in the primitive cell, 36.69 Å³ per atom, 6.29 g/cm³", "Neighbours: La1 has 12 La (6 at 3.70 and 6 at 3.76 Å) [cuboctahedron]. La2 has 12 La (6 at 3.70 and 6 at 3.76 Å) [anticuboctahedron].", "Magnetism: no moments. No lower state came from starting with parallel or opposed spins.", "Band gap (r²SCAN+D4): none, so it is a metal. The density of states at the Fermi level, averaged over about 0.1 eV, is 1.57 per eV per atom."]}, "run_times": {"this_calculation": ["r²SCAN+D4 single point, 6 runs: from 2 s (4 atoms, 300 k-points, light settings) to 54 s (8 atoms, 150 k-points, spin-polarised, light settings) on 4 vCPUs (AMD EPYC), summing to 2.4 min.", "r²SCAN+D4 relaxation (4 atoms, 400 k-points, 5 steps): 16 s on 4 vCPUs (AMD EPYC).", "r²SCAN+D4 relaxation (4 atoms, 1,800 k-points, 4 steps): 9 s on 16 vCPUs (AMD EPYC).", "r²SCAN+D4 single point with band energies (4 atoms, 484 k-points, bands at 144 k-points): 8 s on 4 vCPUs (AMD EPYC).", "Together these used 14 vCPU-minutes."]}}